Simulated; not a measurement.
{"formula": "C9H15NO8", "space_group": "P2_1", "property": "orbital make-up of the electronic states", "method": {"name": "r²SCAN+rVV10, with Löwdin's projections of the states", "program": "our DFT code", "known_error": "In our tests on 61 crystals, our DFT code and VASP agreed within 0.05 eV on a centre and 1 point on a share nine times in ten, but another choice of orbitals often changes a share by 10 to 60% of itself, and typically moves a centre by 0.1 eV, or by 0.3 for an early metal's d and 0.7 for a metal's p."}, "notes": ["Our DFT code projects the states on free atoms' orbitals, made orthogonal by Löwdin's method, and our own script averages over energy, so counts and shares are approximate.", "A shell's centre is the mean energy of the middle 80% of its filled states, over all its element's atoms, and its marks are the means around their 10% and 90% points. Its count includes its share of the bonds, so a formally empty shell has one too.", "Energies are from the valence-band top, and states are counted down to −12 eV. A shell may have gaps between its marks, so its centre is a mean and needn't be a level. Weight in a distant band can pull a mark far out, and the centre too.", "The shares of the highest filled and the lowest empty state are means over any states that are degenerate with them. Those within 0.3 eV can differ, since a flatter band nearby can outweigh that state.", "The rest of the states lies in shells that aren't named, such as most elements' outer s, or in no orbital, as between the atoms.", "The remaining notes are on the crystal's structure and ground state.", "In a crystal of molecules, the gap in r²SCAN+rVV10 was typically 35 to 45% narrower than by G₀W₀ in our tests."], "caution": "Some of these results are doubtful; see the notes after them.", "values": {"filled_shells": {"C 2p": {"electrons_per_atom": 2.4, "centre_eV": -6.12, "lower_mark_eV": -9.6, "upper_mark_eV": -2.4}, "H 1s": {"electrons_per_atom": 0.5, "centre_eV": -6.29, "lower_mark_eV": -10.2, "upper_mark_eV": -3.0}, "O 2p": {"electrons_per_atom": 4.7, "centre_eV": -4.46, "lower_mark_eV": -9.0, "upper_mark_eV": -1.6}, "N 2p": {"electrons_per_atom": 3.3, "centre_eV": -7.74, "lower_mark_eV": -9.9, "upper_mark_eV": -4.6}}, "shares_within_0.3_eV_of_the_valence_band_top_percent": {"O 2p": 52, "C 2p": 44, "H 1s": 1, "the rest": 3}, "shares_within_0.3_eV_of_the_conduction_band_bottom_percent": {"C 2p": 64, "O 2p": 28, "H 1s": 4, "the rest": 5}, "shares_of_the_highest_filled_state_percent": {"O 2p": 51, "C 2p": 45, "H 1s": 1, "the rest": 3}, "shares_of_the_lowest_empty_state_percent": {"C 2p": 63, "O 2p": 27, "H 1s": 5, "the rest": 5}}, "structure": {"cell": {"a": 5.061, "b": 8.362, "c": 12.889, "beta": 95.35}, "sites": [["C", "2a", 0.0322, 0, 0.4061], ["C", "2a", 0.0645, 0.419, 0.7657], ["C", "2a", 0.1051, 0.0116, 0.2969], ["C", "2a", 0.1433, 0.9322, 0.5917], ["C", "2a", 0.1603, 0.4875, 0.1912], ["C", "2a", 0.2485, 0.3485, 0.7], ["C", "2a", 0.2434, 0.926, 0.4846], ["C", "2a", 0.3812, 0.6233, 0.0521], ["C", "2a", 0.4246, 0.0903, 0.0276], ["H", "2a", -0.0446, 0.8658, 0.5898], ["H", "2a", 0.0238, 0.6164, 0.564], ["H", "2a", 0.009, 0.4368, 0.1353], ["H", "2a", 0.0614, 0.9285, 0.0948], ["H", "2a", 0.1029, 0.0564, 0.6109], ["H", "2a", 0.099, 0.6046, 0.2171], ["H", "2a", 0.2032, 0.4084, 0.2572], ["H", "2a", 0.1799, 0.6168, 0.014], ["H", "2a", 0.3408, 0.1224, 0.2034], ["H", "2a", 0.393, 0.7568, 0.4009], ["H", "2a", 0.3991, 0.7717, 0.6484], ["H", "2a", 0.4245, 0.9981, 0.4841], ["H", "2a", 0.4131, 0.743, 0.0838], ["H", "2a", 0.4667, 0.3961, 0.1139], ["H", "2a", 0.449, 0.047, 0.8051], ["O", "2a", 0.0889, 0.3852, 0.8682], ["O", "2a", 0.1988, 0.3997, 0.6006], ["O", "2a", 0.2681, 0.9752, 0.0127], ["O", "2a", 0.2925, 0.7637, 0.462], ["O", "2a", 0.3095, 0.1027, 0.2803], ["O", "2a", 0.3308, 0.8728, 0.6708], ["O", "2a", 0.4382, 0.1828, 0.1054], ["O", "2a", 0.4319, 0.2543, 0.7219], ["N", "2a", 0.4081, 0.5073, 0.1393]], "relaxed_in": "r²SCAN+rVV10", "starting_structure": "a measured one from the Crystallography Open Database"}, "ground_state": {"method": "r²SCAN+rVV10", "program": "our DFT code", "energy_above_hull_meV_per_atom": 194, "magnetic_order": "none"}, "notes_on_the_results": {"notes": ["What a shell has below the lowest energy that is counted, as in the 2s bands of N, O and F, is left out, so its count can be short. That limit may run through a band here, so the marks and centres of H 1s may depend on it."]}, "run_times": {"this_property": ["Our DFT code, r²SCAN+rVV10 single point with density of states (66 atoms, 45 k-points, 385-point k-mesh for the density of states): 2.7 min on 16 vCPUs (AMD EPYC)."]}}